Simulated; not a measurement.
{"formula": "HfZrO4", "space_group": "I4_1/a", "property": "surface energy and band edges", "of": {"face": "(0 0 1)", "termination": "2 O, with HfZr at 1.02 Å beneath it as cut"}, "method": {"name": "r²SCAN on a slab, with HSE06 for the band edges that are marked so", "program": "dft", "known_error": "In our tests on ten faces, ionisation energies were on average 0.4 eV off in HSE06 and 0.8 in r²SCAN, and up to 1.1 and 1.7 too low (MgO), and seven faces' affinities 0.3 and 0.4 eV off on average, and up to 0.9 and 1.2; the surface energy is untested."}, "notes": ["The band edges are the crystal's own, and leave out the face's states in the gap.", "The cut breaks 15.5 Hf–O (2.39 Å) and 15.5 Zr–O (2.39 Å) bonds per nm², for the two new faces together.", "The slab is bare and stoichiometric. A learned potential (PET-OMat) chose its cut and starting positions, from which r²SCAN relaxed it, with its middle held. A reconstruction may have been missed.", "The values leave out spin–orbit coupling.", "The remaining notes are on the crystal's structure and ground state.", "The gap in r²SCAN is typically 20 to 30% too narrow, by our tests."], "structure": {"origin_choice": 2, "cell": {"a": 5.076, "c": 10.43}, "sites": [["Hf", "4a", 0, 0.25, 0.125], ["Zr", "4b", 0, 0.25, 0.625], ["O", "16f", 0.2486, -0.0012, 0.7768]], "relaxed_in": "r²SCAN", "starting_structure": "a calculated one from the Materials Project", "slab": {"atoms": 36, "thickness_A": 15.6, "surface_cell": {"a": 5.08, "b": 5.08, "gamma": 90.0}}}, "values": {"surface_energy_J_per_m2": 1.43, "ionisation_energy_eV": 8.26, "electron_affinity_eV": 3.39, "ionisation_energy_hse06_eV": 8.99, "electron_affinity_hse06_eV": 3.01, "gap_at_face_eV": 4.19, "filled_surface_states_above_valence_top_eV": 0.69, "tensile_surface_stress_averaged_over_directions_N_per_m": 2.5, "outer_atoms_move_out_from_slab_middle_A": {"O": -0.06}}, "ground_state": {"method": "r²SCAN", "program": "dft", "energy_above_hull_meV_per_atom": 38, "magnetic_order": "none"}, "run_times": {"this_property": ["The learned potential PET-OMat, first guess at the structure, which DFT may not use (12 atoms): 9 s on 4 vCPUs (AMD EPYC).", "The learned potential PET-OMat, screening and relaxations of candidate slabs, 3 runs (at most 128 atoms): from 65 s (1 face) to 8.2 min (13 faces) on 16 vCPUs (AMD EPYC), summing to 11 min.", "r²SCAN relaxation in a fixed cell, 8 runs (cell with vacuum): from 17 s (24 atoms, 16 k-points, 5 steps) to 61 s (96 atoms, 6 k-points, 8 steps) on 16 vCPUs (AMD EPYC), summing to 5.1 min.", "r²SCAN single point, 8 runs (cell with vacuum): from 11 s (60 atoms, 4 k-points) to 38 s (96 atoms, 9 k-points) on 16 vCPUs (AMD EPYC), summing to 3.0 min.", "r²SCAN single point, 6 runs: from 8 s (12 atoms, 108 k-points) to 33 s (36 atoms, 16 k-points, cell with vacuum) on 4 vCPUs (AMD EPYC), summing to 95 s.", "r²SCAN single point with band energies, 4 runs (cell with vacuum): from 28 s (36 atoms, 16 k-points, bands at 38 k-points) to 91 s (96 atoms, 9 k-points, bands at 17 k-points) on 16 vCPUs (AMD EPYC), summing to 4.3 min.", "r²SCAN single point with band energies (12 atoms, 4×4×4 k-mesh, bands at 1 k-point): 6 s on 4 vCPUs (AMD EPYC).", "HSE06 single point with band energies (12 atoms, 4×4×4 k-mesh, bands at 1 k-point): 11 s on 16 vCPUs (AMD EPYC).", "HSE06 single point, 3 runs (cell with vacuum): from 25 s (24 atoms, 9 k-points) to 82 s (60 atoms, 4 k-points) on 16 vCPUs (AMD EPYC), summing to 3.0 min.", "Together these used 7.2 vCPU-hours.", "These runs were for 4 cuts of its faces together."]}}